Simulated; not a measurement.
{"film": "amorphous InGaZnO₄ of low density (4.75 g/cm³)", "defect": "one added H", "series": "Added H atoms in amorphous InGaZnO₄ of low density (4.75 g/cm³), from site to site", "method": "Plane-wave PAW DFT in our DFT code, at the one k-point (¼, ¼, ¼) and at the film's own fixed lattice. r²SCAN found the structures, with the middle of a smooth cutoff at 330 eV in the searches and then at 540 eV. HSE06, DD-PBE0 and HISS are single points at those structures, at 510 eV. DD-PBE0 has 1/ε∞ = 0.337 of exact exchange, by the film's calculated ε∞, and HISS is a double range-separated hybrid. An even number of electrons was relaxed without spin, and then tested for a lower magnetic state in r²SCAN, but in the hybrids only at saddles with a narrow gap. \"HSE06, relaxed\" is no single point, but has each structure converged again in HSE06. At each charge DFT relaxed starting structures about the site, and for a full shell that stayed there a learned potential proposed more. The lowest form at the site was taken, which needn't be the lowest in the cell. Where hops were searched, it then settled, step by step, into any lower minimum that it reaches with its electrons kept, either over less than 0.2 eV or, if that minimum is no hop away, by a way no higher than its lowest hop. Values are for the settled form unless they say otherwise. H was searched throughout one sphere, of radius 3.5 Å about an O, so its forms lie at different places. At +1 it's a hydroxyl. At −1 it was searched as H⁻ on metal, and separately as a hydroxyl beside two electrons that metals trap within 4.2 Å of the H, and a level takes the lower of those in each method unless it says otherwise. That second search mostly began by drawing two metals together as the O between them made way. It had no learned potential, hops or settling, so how fast its form arises is unknown, and charge 0 wasn't started from it. A formation energy has the Fermi level at the conduction edge, counts O from ½O₂ and H from ½H₂ at rest, and has Kumagai and Oba's correction for a charge's images. A level (q/q′) is the Fermi level at which those charges tie. Levels are counted from the same method's conduction edge in the perfect cell, with its atoms at rest, so a negative one is in the gap and a positive one in the band. That edge is at Γ, from a 2×2×2 mesh. Electrons that spread over more than a quarter of the atoms are the band's, and give no value. Atoms' shares and charges, lengths and harmonic wavenumbers are r²SCAN's. A free energy adds the ideal gas and three modes for each atom that comes or goes, and no other change in the film's vibrations or edges. To see whether the glass itself had relaxed, each full shell's form was undone, with any missing O put back in the best of up to 25 holes. A form one hop away wasn't, and may include such a gain. It's the end of one of the lowest few hops, and others may end lower. In, Ga and Zn count as bonded to O within 2.65, 2.35 and 2.5 Å, and to H within 2.45, 2.2 and 2.25. A bond to O is broken or made if it passes that by 0.15 Å on both sides. Coordinates are in Å from the O, the vacant site, the H or the middle of two H.", "film's_making": "The film is modelled by 8 cubic, periodic and stoichiometric cells of 168 atoms, with no surface and no hydrogen of their own. A learned potential cooled each from a melt, at 10 K/ps from 1,900 to 700 K, in a swollen box that it then released, which left it less dense, with wider voids. r²SCAN relaxed the cells to zero pressure, though a cube keeps a shear stress of about 1 GPa, and aged them: it put a vacancy (neutral, and +2) or a proton at each O, or a hydride beside each metal atom, relaxed, undid that and relaxed again, and kept any form that was over 0.04 eV lower with no O–O or metal–metal bond. A wider search can still find lower ones. A sputtered or ALD film isn't made so, and its structure may differ.", "known_errors": "At 34 sites r²SCAN's search was repeated with twice the effort and another seed. Of their 60 forms, 49 kept their energy within 0.05 eV. Seven came out lower, by up to 0.4 eV (about 30% of r²SCAN's gap), and four higher, by up to 0.75. Forms in five compositions were relaxed again in cells eight times as large, in r²SCAN at the lower cutoff and with no new search. Some bare vacancies then gave their electrons to the band, and fell by 0.4 to 1.5 eV (30% of r²SCAN's gap or more), so the small cell can hold forms that a film wouldn't. They were all three neutral ones whose filled level lay within 0.3 eV of the conduction edge, three of 13 from there to 0.7, and seven of nine at +1 within 0.6, but none of 13 deeper forms. With electrons kept at the defect, 39 levels moved by 0.05 eV (root mean square; 4% of that gap), and 81 formation energies by 0.06, but 20 others, in which more than five atoms move over 0.5 Å, by 0.18 (15%). At the same structures, 16 r²SCAN levels differed in VASP by 0.04 eV, and 40 formation energies by 0.07 (root mean squares; 3 and 5% of the gap). From each method's conduction edge, 29 levels lay on average 0.57 eV higher in r²SCAN than in the RPA with G₀W₀'s edge, and 0.40 higher in HSE06 (19 and 14% of G₀W₀'s gap). DD-PBE0's and HISS's differed from the RPA's by 2 and 5% of it (root mean squares), though their gaps are 17% wider. Those tests were made before the hydroxyl was searched at −1. With about twice the starts its energy stayed within 0.05 eV at 17 of 24 sites, fell at six, by up to 0.3 eV (about 25% of r²SCAN's gap), and rose at one, by 0.4. A site then also starts from the whole cell's other minima, which lowered about one in eight, by a median of 0.3 eV and up to 1.2. Others may be missed by as much. In cells eight times as large, 20 forms with two electrons trapped beside one H were relaxed again too. Five of the nine whose filled level lay over r²SCAN's conduction edge or within 0.3 eV of it gave them to the band, but none of 11 deeper ones. With their electrons kept, their levels moved by 0.05 eV (root mean square; 3% of r²SCAN's gap). With the hydroxyl, 13 r²SCAN levels differed in VASP by 0.02 eV (2% of the gap), and 11 lay on average 0.57 eV over the RPA's, HSE06's 0.36 over, DD-PBE0's 0.04 under and HISS's 0.06 over (19, 12, 1 and 2% of G₀W₀'s gap). The correction for images puts its whole charge at the H, which by a model of two point charges lowers its level by about 0.02 eV.", "lab_check": "We found no measured thermodynamic level or formation energy of this defect in an amorphous film, so those and their trends with composition are unchecked. r²SCAN and HSE06 make H a shallow donor in crystalline ZnO, In₂O₃ and β-Ga₂O₃, as H or muonium is observed to be, while DD-PBE0 and HISS put its (+1/−1) level 0.3 eV under β-Ga₂O₃'s conduction edge. In dense amorphous InGaZnO₄ each method makes the lowest H⁺ stabler than the lowest H⁻ up to the conduction edge, in all eight cells, and in HSE06 no neutral atom was stable at any of 58 sites, as measured carriers and muons imply. A hydroxyl beside two trapped electrons, which was searched after that check, is stabler than the cell's lowest H⁺ at the edge in one of them in DD-PBE0 and HISS, and in none in r²SCAN or HSE06. With no bar set, H⁻'s filled level there (at the 50 or so sites where it stood out from the valence band) was on average 27% shallower in HSE06 than a measured state that grows with H but may be OH's, and 3 to 6% deeper in HISS and DD-PBE0. Five of hydrogen's harmonic wavenumbers in crystalline ZnO and In₂O₃ were 5.3% from measured ones in r²SCAN (root mean square, with the stretches' anharmonicity taken out), which just misses our bar of 5%. HSE06's gap of amorphous InGaZnO₄ is 21% under measured ones, and DD-PBE0's and HISS's are 8 to 9% over.", "cell": {"atoms": "In24 Ga24 Zn24 O96", "side_Å": 13.65, "film's_density_g/cm³": 4.75}, "site": "cell 3, site 135, an O that was chosen at random, apart from its cell's others", "cell's_gap_eV": {"r²SCAN": 1.5, "HSE06": 2.6, "DD-PBE0": 4.14, "HISS": 3.46, "HSE06, relaxed": 2.64}, "calculated_static_permittivity_in_the_correction": 8.0, "charges": [{"charge": "+1", "starting_structures": "48, of which 8 went to another place or bonding", "hydrogen_is": "a hydroxyl", "hydrogen": [{"nearest_O_Å": 0.963, "next_O_Å": 3.31, "between_those_O_Å": 3.21, "nearest_O's_metals": "Zn at 1.96 Å (4 O), Zn at 2.02 Å (4 O), In at 2.52 Å (5 O)", "Bader_charge_e": 0.59}], "from_the_chosen_site_Å": 3.26, "film's_change": {"furthest_move": "In by 0.76 Å", "move_over_0.5_Å": "1 In", "bonds_made": "1 In–O"}, "atoms_within_3.5_Å_xyz": "H 0.00 0.00 0.00; O 0.78 -0.56 0.06; Zn 0.76 -2.15 -1.18; Zn 1.63 -0.95 1.79; In 2.96 0.60 -0.46; O 2.41 2.10 0.86; O -0.64 -2.06 -2.55; O 2.41 0.85 -2.37", "H's_wavenumbers_cm⁻¹": [3805, 833, 597], "formation_energy_eV": {"r²SCAN": -1.12, "HSE06": -0.9, "DD-PBE0": -0.38, "HISS": -0.73, "HSE06, relaxed": -0.87}, "of_which_the_images'_correction_in_r²SCAN_eV": 0.19, "to_add_for_a_free_energy_eV": {"for its H, against 0.05 bar of H₂": {"100 °C": 0.44, "250 °C": 0.56}}}, {"charge": "0", "searched_without": "any start from the hydroxyl beside trapped electrons, which with one electron may be a form too, and the lowest", "starting_structures": "2, of which 1 trapped their charge elsewhere in the film and 1 gave electrons to the conduction band", "no_form": "r²SCAN found none here, and the hybrids weren't tried."}, {"charge": "−1", "searched_as": "H⁻ on metal", "starting_structures": "45, of which 13 went to another place or bonding and 1 gave electrons to the conduction band", "hydrogen_is": "H on metal", "hydrogen": [{"nearest_O_Å": 2.697, "its_metals": "In at 1.71 Å (3 O)", "Bader_charge_e": -0.31}], "from_the_chosen_site_Å": 3.23, "film's_change": {"furthest_move": "In by 1.53 Å", "move_over_0.5_Å": "1 In, 2 Zn and 3 O", "bonds_broken": "1 In–O and 1 Zn–O", "bonds_made": "1 In–O, 1 Ga–O and 1 Zn–O"}, "atoms_within_3.5_Å_xyz": "H 0.00 0.00 0.00; In 1.35 -1.01 0.28; O -1.19 1.17 -2.12; Zn -2.12 1.84 -0.47; O 2.61 -0.13 1.76; O -3.02 0.60 0.77; O 1.12 -2.96 0.91; O 2.78 -1.37 -1.18; O -0.99 3.25 0.25", "H's_wavenumbers_cm⁻¹": [1828, 428, 405], "formation_energy_eV": {"r²SCAN": 0.33, "HSE06": 0.06, "DD-PBE0": -0.55, "HISS": -0.24, "HSE06, relaxed": 0.02}, "of_which_the_images'_correction_in_r²SCAN_eV": 0.15}, {"charge": "−1", "searched_as": "a hydroxyl beside two trapped electrons", "starting_structures": "94, of which 30 went to another place or bonding, 24 gave electrons to the conduction band and 5 trapped their charge elsewhere in the film", "hydrogen_is": "a hydroxyl", "hydrogen": [{"nearest_O_Å": 0.982, "next_O_Å": 1.92, "between_those_O_Å": 2.83, "nearest_O's_metals": "Zn at 2.02 Å (4 O), In at 2.09 Å (5 O)", "Bader_charge_e": 0.6}], "trapped_electrons": {"of_the_highest_filled_level": "In with 2 O has 49% (and gains 1.06 e)"}, "from_the_chosen_site_Å": 1.96, "film's_change": {"furthest_move": "In by 2.19 Å", "move_over_0.5_Å": "1 In, 2 Zn and 5 O", "bonds_broken": "1 In–O and 1 Zn–O", "bonds_made": "1 In–O, 1 Ga–O and 1 Zn–O"}, "atoms_within_3.5_Å_xyz": "H 0.00 0.00 0.00; O -0.15 -0.28 -0.93; O -0.49 0.78 1.68; Zn 0.74 -2.09 -0.89; O 0.89 -2.05 1.11; In -2.50 0.08 0.52; In 0.34 1.31 -2.20; O -0.02 2.71 -0.59; In 0.66 2.49 1.36; O -2.11 -1.98 0.95; Zn -0.75 -2.19 2.23; O 2.35 -1.59 -2.02; Ga -0.06 0.52 3.44; O 2.61 2.01 1.18", "H's_wavenumbers_cm⁻¹": [3410, 1042, 864], "trapped_electrons'_Kohn–Sham_level_eV": {"r²SCAN": -0.29, "HSE06": -0.79, "DD-PBE0": -2.03, "HISS": -1.18, "HSE06, relaxed": -1.02}, "formation_energy_eV": {"r²SCAN": 0.27, "HSE06": -0.05, "DD-PBE0": -0.55, "HISS": -0.13, "HSE06, relaxed": -0.09}, "of_which_the_images'_correction_in_r²SCAN_eV": 0.12, "relaxed_at_+1,_in_r²SCAN_at_the_lower_cutoff": {"over_the_form_given_at_+1_eV": 1.15, "film's_furthest_atom_from_its_first_place_Å": 0.69}}], "level_(+1/−1)_from_the_conduction_edge_eV": {"r²SCAN": 0.7, "HSE06": 0.43, "DD-PBE0": -0.09, "HISS": 0.25, "HSE06, relaxed": 0.39}, "that_level_with_each_form_at_−1_eV": {"searched as H⁻ on metal": {"r²SCAN": 0.73, "HSE06": 0.48, "DD-PBE0": -0.09, "HISS": 0.25, "HSE06, relaxed": 0.45}, "searched as a hydroxyl beside two trapped electrons": {"r²SCAN": 0.7, "HSE06": 0.43, "DD-PBE0": -0.08, "HISS": 0.3, "HSE06, relaxed": 0.39}}, "stable_charge_at_the_conduction_edge,_before_any_hop": {"r²SCAN": "+1", "HSE06": "+1", "DD-PBE0": "−1", "HISS": "+1", "HSE06, relaxed": "+1"}, "those_methods_agree_on_it": false, "notes": ["In the second form at −1, in r²SCAN, the highest filled level lies over the conduction edge or within 0.3 eV of it, so in a larger cell the band may take its electrons."], "note_on_the_runs": "A run of rough relaxations has up to four, with the time of all and the steps of the longest.", "run_times": ["rough r²SCAN relaxations of a search, in our DFT code, 30 runs (168 to 169 atoms): 65 to 1,337 s each on 8 vCPUs (AMD EPYC, Intel Xeon).", "relaxations with a learned potential, and not DFT, 2 runs (169 atoms): 4 to 5 s each on one shared H100.", "r²SCAN relaxation and single point, in our DFT code, 4 runs (168 to 169 atoms): 212 to 357 s each on 8 vCPUs (AMD EPYC).", "single points in HSE06, DD-PBE0, HISS, with the search for lower states, in our DFT code, 3 runs (168 to 169 atoms): 39 to 41 s each on one H200.", "HSE06 relaxation and single point, in our DFT code, 3 runs (168 to 169 atoms): 23 to 32 s each on one H200.", "r²SCAN force constants by finite differences, in our DFT code, 3 runs (169 atoms): 292 to 695 s each on 8 vCPUs (AMD EPYC).", "the molecule H₂ in each method, in our DFT code (2 atoms): 55 s on one H200.", "rough r²SCAN relaxations of a search, in our DFT code, 26 runs (168 to 169 atoms): 255 to 3,417 s each on 4 vCPUs (AMD EPYC, Intel Xeon).", "single points in HSE06, DD-PBE0, HISS, with the search for lower states, in our DFT code (169 atoms): 52 s on one H100.", "HSE06 relaxation and single point, in our DFT code (169 atoms): 27 s on one H100.", "single points in r²SCAN, HSE06, DD-PBE0, HISS, with the search for lower states, in our DFT code (168 atoms): 146 s on one H200.", "single points in HSE06, with the search for lower states, in our DFT code (168 atoms): 39 s on one H200."]}